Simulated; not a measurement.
{"formula": "Ba2La2Cu2Fe2O11", "space_group": "P4mm", "property": "electric field gradients and quadrupole couplings", "method": {"name": "r²SCAN+U (U = 3 eV on Cu and 2.5 eV on Fe)", "program": "dft", "known_error": "In our tests on 74 crystals, none a known magnet or with a U, 83 quadrupole couplings lay typically 10% from the measured ones, but small ones can be far off, and in four salts with nearly degenerate d orbitals Fe's Mössbauer splittings were mostly 1.6 to 3 times too large."}, "notes": ["The gradients are for atoms at rest. Vzz is the tensor's principal value of largest size. A coupling is the size of eQVzz/h, for the isotope's tabulated quadrupole moment Q (Stone, IAEA, INDC(NDS)-0833, 2021). A site's number counts its element's sites in the structure's order.", "The gradients are those of the magnetic state, whose order, uneven filling of the orbitals or slight distortion can give a site a gradient or an asymmetry that the structure's symmetry forbids. Where it makes a site's atoms differ, the largest is given. An NQR line leaves out the hyperfine field of that order, which would split it.", "The remaining notes are on the crystal's structure and ground state.", "r²SCAN+U can choose the wrong magnetic order, or give one to a crystal that really has none."], "caution": "Some of these results are doubtful; see the notes after them.", "values": {"sites": {"Ba": {"Vzz_1e21_V_per_m2": 20.5, "asymmetry": 0.07, "isotope": "137Ba", "quadrupole_coupling_size_MHz": 117, "highest_NQR_line_MHz": 58.5}, "La": {"Vzz_1e21_V_per_m2": 2.56, "asymmetry": 0.07, "isotope": "139La", "quadrupole_coupling_size_MHz": 12.7, "highest_NQR_line_MHz": 2.73}, "Cu1": {"Vzz_1e21_V_per_m2": 8.04, "asymmetry": 0.0, "Vzz_axis": "along c (towards a neighbouring O)", "isotope": "63Cu", "quadrupole_coupling_size_MHz": 42.7, "highest_NQR_line_MHz": 21.4}, "Cu2": {"Vzz_1e21_V_per_m2": 0.0}, "Fe1": {"Vzz_1e21_V_per_m2": -1.96, "asymmetry": 0.0}, "Fe2": {"Vzz_1e21_V_per_m2": 7.62, "asymmetry": 0.0}, "O1": {"Vzz_1e21_V_per_m2": 8.77, "asymmetry": 0.0, "isotope": "17O", "quadrupole_coupling_size_MHz": 5.43, "highest_NQR_line_MHz": 1.63}, "O2": {"Vzz_1e21_V_per_m2": 6.76, "asymmetry": 0.0, "isotope": "17O", "quadrupole_coupling_size_MHz": 4.19, "highest_NQR_line_MHz": 1.26}, "O3": {"Vzz_1e21_V_per_m2": 15.2, "asymmetry": 0.0, "isotope": "17O", "quadrupole_coupling_size_MHz": 9.39, "highest_NQR_line_MHz": 2.82}, "O4": {"Vzz_1e21_V_per_m2": 7.88, "asymmetry": 0.24, "isotope": "17O", "quadrupole_coupling_size_MHz": 4.88, "highest_NQR_line_MHz": 1.45}, "O5": {"Vzz_1e21_V_per_m2": 9.36, "asymmetry": 0.53, "isotope": "17O", "quadrupole_coupling_size_MHz": 5.79, "highest_NQR_line_MHz": 1.65}}}, "structure": {"cell": {"a": 5.572, "c": 7.833}, "sites": [["Ba", "2c", 0.5, 0, 0], ["La", "2c", 0.5, 0, 0.4923], ["Cu", "1a", 0, 0, 0.754], ["Cu", "1b", 0.5, 0.5, 0.2571], ["Fe", "1a", 0, 0, 0.2489], ["Fe", "1b", 0.5, 0.5, 0.7278], ["O", "1a", 0, 0, 0.0028], ["O", "1a", 0, 0, 0.5066], ["O", "1b", 0.5, 0.5, 0.5015], ["O", "4d", 0.2529, 0.2529, 0.266], ["O", "4d", 0.266, 0.266, 0.7467]], "relaxed_in": "r²SCAN+U (U = 3 eV on Cu and 2.5 eV on Fe)", "starting_structure": "a calculated one from the Alexandria database"}, "ground_state": {"method": "r²SCAN+U", "program": "dft", "energy_above_hull_meV_per_atom": 77, "magnetic_order": "ferrimagnetic"}, "notes_on_the_results": {"notes": ["At Cu1, a coarser mesh of k-points changes the gradient by 9%.", "By Löwdin's projections, Cu1's d orbitals hold 9.24 electrons, and dxy + dx²−y² − (dxz + dyz)/2 − dz² is +0.37, with z along the axis of Vzz. These counts move charge from anions to cations, so they compare only between sites with like neighbours, and to about 0.03 electron. A positive imbalance makes Vzz more positive, but uneven p orbitals, which aren't counted, often outweigh it.", "At Cu2, Vzz is under 0.005 in size, and is counted as zero.", "At Ba, La, Fe1, Fe2, O1, O2, O3, O4 and O5, a coarser mesh of k-points may change the gradient by up to a quarter, or by 0.04 × 10²¹ V/m² where it is small.", "The remaining notes are on the crystal's structure and ground state.", "The Cu and Fe ions lie on a symmetry axis and, by a rough count from the net moment, may have their d level partly filled, and no run started from a Jahn–Teller distortion that alternates from ion to ion. So r²SCAN+U could have missed a gap that needs such a distortion, or an order of the orbitals or charges.", "The electrons with a U may settle in several states, and this is the lowest that a search found in this cell.", "The crystal comes out as a metal with its U, which suits insulators: a U favours moments, and an order of charges or orbitals that would open a gap can be missed."]}, "run_times": {"this_property": ["r²SCAN+U single point with electric field gradients, 2 runs (19 atoms, spin-polarised): 57 s (392 k-points) and 1.8 min (768 k-points) on 16 vCPUs (AMD EPYC).", "r²SCAN+U single point (19 atoms, 392 k-points, spin-polarised): 81 s on 16 vCPUs (AMD EPYC).", "Together these used 66 vCPU-minutes."]}}